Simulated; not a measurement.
{"formula": "Na3LiTh2Te6", "space_group": "C2/m", "property": "orbital make-up of the electronic states", "method": {"name": "r²SCAN+rVV10, with Löwdin's projections of the states", "program": "our DFT code", "known_error": "In our tests on 61 crystals, our DFT code and VASP agreed within 0.05 eV on a centre and 1 point on a share nine times in ten, but another choice of orbitals often changes a share by 10 to 60% of itself, and typically moves a centre by 0.1 eV, or by 0.3 for an early metal's d and 0.7 for a metal's p."}, "notes": ["Our DFT code projects the states on free atoms' orbitals, made orthogonal by Löwdin's method, and our own script averages over energy, so counts and shares are approximate.", "A shell's centre is the mean energy of the middle 80% of its filled states, over all its element's atoms, and its marks are the means around their 10% and 90% points. Its count includes its share of the bonds, so a formally empty shell has one too.", "Energies are from the valence-band top, and states are counted down to −12 eV, or −17 for Th 6d, Te 5s and Te 5p. A shell may have gaps between its marks, so its centre is a mean and needn't be a level. Weight in a distant band can pull a mark far out, and the centre too.", "The shares of the highest filled and the lowest empty state are means over any states that are degenerate with them. Those within 0.3 eV can differ, since a flatter band nearby can outweigh that state.", "In reality the 5f states of Th are much changed by spin–orbit coupling and by correlation, which are left out, so their figures are only a rough guide.", "The rest of the states lies in shells that aren't named, such as most elements' outer s, or in no orbital, as between the atoms. Most metals' empty p shells aren't projected on, so their neighbours' counts and shares take in part of that weight.", "The d shell of Th is wide enough to take in part of the neighbours' states, so its weight in the filled states can be too high.", "The f shell of Th is empty in the free atom, so its count is mixed in from other states, and its weight in the filled states depends much on the projection.", "r²SCAN puts the empty f levels of Th too low, so their share of the lowest empty states can be too high.", "These states are calculated without spin–orbit coupling, which would split Te 5p, Th 5f and Th 6d.", "The remaining notes are on the crystal's structure and ground state.", "The gap in r²SCAN+rVV10 is typically 20 to 30% too narrow, by our tests.", "With spin–orbit coupling a gap in r²SCAN+rVV10 is usually too narrow, so it needn't be nearer the real one than the gap without."], "values": {"filled_shells": {"Th 6d": {"electrons_per_atom": 2.4, "centre_eV": null, "lower_mark_eV": null, "upper_mark_eV": -0.8}, "Th 5f": {"electrons_per_atom": 0.6, "centre_eV": -0.73, "lower_mark_eV": -3.0, "upper_mark_eV": -0.2}, "Te 5s": {"electrons_per_atom": 1.7, "centre_eV": -9.73, "lower_mark_eV": -10.1, "upper_mark_eV": -9.0}, "Te 5p": {"electrons_per_atom": 4.7, "centre_eV": -1.32, "lower_mark_eV": -2.5, "upper_mark_eV": -0.3}}, "shares_within_0.3_eV_of_the_valence_band_top_percent": {"Te 5p": 87, "Th 5f": 8, "Th 6d": 3, "the rest": 2}, "shares_within_0.3_eV_of_the_conduction_band_bottom_percent": {"Th 6d": 64, "Th 5f": 16, "Te 5p": 9, "the rest": 11}, "shares_of_the_highest_filled_state_percent": {"Te 5p": 88, "Th 5f": 10, "Th 6d": 1, "the rest": 1}, "shares_of_the_lowest_empty_state_percent": {"Th 6d": 73, "Te 5p": 9, "Th 5f": 5, "the rest": 12}}, "structure": {"cell": {"a": 7.774, "b": 13.458, "c": 7.817, "beta": 109.37}, "sites": [["Na", "2a", 0, 0, 0], ["Na", "4g", 0, 0.3335, 0], ["Li", "2d", 0, 0.5, 0.5], ["Th", "4h", 0, 0.1668, 0.5], ["Te", "4i", 0.2445, 0, 0.7397], ["Te", "8j", 0.2467, 0.3327, 0.738]], "relaxed_in": "r²SCAN+rVV10", "starting_structure": "a calculated one from the Alexandria database"}, "ground_state": {"method": "r²SCAN+rVV10", "program": "our DFT code", "energy_above_hull_meV_per_atom": 6, "magnetic_order": "none"}, "notes_on_the_results": {"notes": ["Part of Th 6d lies far down, among the s bands, which pull its lower mark down to −8.9 eV, and can pull its centre too, which comes out at −2.44 eV, so neither is given as a value."]}, "run_times": {"this_property": ["Our DFT code, r²SCAN+rVV10 single point with density of states (12 atoms, 4×4×4 k-mesh, 648-point k-mesh for the density of states): 67 s on 16 vCPUs (Intel Xeon)."]}}